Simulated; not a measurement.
{"formula": "Sc8Ge3PS4", "space_group": "R-3m", "property": "orbital make-up of the electronic states", "method": {"name": "r²SCAN, with Löwdin's projections of the states", "program": "our DFT code", "known_error": "In our tests on 61 crystals, our DFT code and VASP agreed within 0.05 eV on a centre and 1 point on a share nine times in ten, but another choice of orbitals often changes a share by 10 to 60% of itself, and typically moves a centre by 0.1 eV, or by 0.3 for an early metal's d and 0.7 for a metal's p."}, "notes": ["Our DFT code projects the states on free atoms' orbitals, made orthogonal by Löwdin's method, and our own script averages over energy, so counts and shares are approximate.", "A shell's centre is the mean energy of the middle 80% of its filled states, over all its element's atoms, and its marks are the means around their 10% and 90% points. Its count includes its share of the bonds, so a formally empty shell has one too.", "Energies are from the Fermi level, and states are counted down to −17 eV. A shell may have gaps between its marks, so its centre is a mean and needn't be a level. Weight in a distant band can pull a mark far out, and the centre too.", "Densities of states are of both spins, and are converged to about 5%, except beside narrow peaks and in dips. Those at the Fermi level are averaged over about 0.1 eV, so beside a steep edge they take in its tail.", "The rest of the states lies in shells that aren't named, such as most elements' outer s, or in no orbital, as between the atoms. Most metals' empty p shells aren't projected on, so their neighbours' counts and shares take in part of that weight.", "The d shell of Sc is wide enough to take in part of the neighbours' states, so its weight in the filled states and at the Fermi level can be too high."], "values": {"filled_shells": {"Sc 3d": {"electrons_per_atom": 1.8, "centre_eV": -2.85, "lower_mark_eV": null, "upper_mark_eV": -0.7}, "Ge 4s": {"electrons_per_atom": 1.4, "centre_eV": -8.49, "lower_mark_eV": -9.1, "upper_mark_eV": -6.9}, "Ge 4p": {"electrons_per_atom": 3.3, "centre_eV": -1.95, "lower_mark_eV": -4.2, "upper_mark_eV": -0.9}, "P 3p": {"electrons_per_atom": 4.1, "centre_eV": -3.2, "lower_mark_eV": -4.6, "upper_mark_eV": -1.8}, "S 3p": {"electrons_per_atom": 4.8, "centre_eV": -4.9, "lower_mark_eV": -5.9, "upper_mark_eV": -3.5}}, "states_at_the_fermi_level_per_eV_per_atom": 0.2, "mean_states_per_eV_per_atom_in_ranges_from_the_fermi_level": {"−1.5 to 0 eV": 0.34, "−0.3 to 0 eV": 0.18, "0 to 0.3 eV": 0.23, "0 to 1.5 eV": 0.47}, "shares_at_the_fermi_level_percent": {"Sc 3d": 73, "Ge 4p": 15, "S 3p": 6, "P 3p": 1, "the rest": 5}, "states_at_the_fermi_level_per_eV_per_atom_of_its_element": {"Sc 3d": 0.29, "Ge 4s": 0.001, "Ge 4p": 0.16, "P 3p": 0.046, "S 3p": 0.045}}, "structure": {"cell": {"a": 7.556, "c": 18.647}, "sites": [["Sc", "6c", 0, 0, 0.2501], ["Sc", "18h", 0.1659, 0.8341, 0.5816], ["Ge", "9d", 0.5, 0, 0.5], ["P", "3b", 0, 0, 0.5], ["S", "3a", 0, 0, 0], ["S", "9e", 0.5, 0, 0]], "relaxed_in": "r²SCAN", "starting_structure": "a calculated one from the Alexandria database"}, "ground_state": {"method": "r²SCAN", "program": "our DFT code", "energy_above_hull_meV_per_atom": 13, "magnetic_order": "none"}, "notes_on_the_results": {"notes": ["Part of Sc 3d lies far down, among the s bands, which pull its lower mark down to −7.8 eV, so that isn't given as a value.", "Within 1.5 eV of the Fermi level the density of states, per eV and atom and averaged over about 0.1 eV, is highest (0.92) at the upper end of that range. Within 1.5 eV of the Fermi level it is lowest (0.12) at −0.35 eV."]}, "run_times": {"this_property": ["Our DFT code, r²SCAN single point with density of states (16 atoms, 6×6×6 k-mesh, 11×11×11 k-mesh for the density of states): 31 s on 16 vCPUs (AMD EPYC)."]}}